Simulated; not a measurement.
{"formula": "Zn2MnF6", "space_group": "R3", "property": "piezoelectric response", "method": {"name": "r²SCAN+U (U = 1.7 eV on Mn), from the Berry phases and stresses of strained cells, the Born charges and the vibrations at Γ, at 0 K, with those charges from Berry phases, and with the electronic permittivity in HSE06, in its magnetic order", "program": "dft", "known_error": "In our tests of r²SCAN on three crystals like wurtzite, d₃₃ was 2 to 20% from the measured one, and a soft crystal's coefficients, or those whose electrons' and atoms' parts largely cancel, can be much further off; none of those tests was on a magnet."}, "notes": ["Perturbation theory here doesn't take r²SCAN with spin, so the electronic permittivity, on which k² and g rest in part, is HSE06's. In our tests HSE06's electronic permittivity was 5% below the measured one in MnO, and 7 to 25% below PBEsol+U's in four oxides.", "The coefficients are the independent ones of one domain, in Voigt's notation, with x along a and y in the plane of a and b. e is for a held strain, and d for a free crystal. Both change sign in the inverted crystal.", "The remaining notes are on the crystal's structure and ground state.", "In our tests on five chlorides and bromides, the gap in r²SCAN with a U was up to 1.5 eV too narrow. We have tested no fluoride, whose gap may be several eV too narrow.", "r²SCAN+U can choose the wrong magnetic order, or give one to a crystal that really has none."], "caution": "The crystal's structure or ground state is in some doubt; see the notes after the results.", "values": {"largest_longitudinal_e_C_per_m2": 0.22, "largest_longitudinal_d_pC_per_N": 3.0, "largest_shear_d_pC_per_N": 7.8, "size_of_hydrostatic_d_pC_per_N": 2.6, "largest_longitudinal_g_mV_m_per_N": 54.0, "largest_thickness_coupling_k2_percent": 1.0, "largest_shear_thickness_coupling_k2_percent": 2.0, "largest_clamped_film_e31f_C_per_m2": 0.31, "largest_harvesting_figure_GPa": 1.8, "e_C_per_m2": {"e11": 0.04, "e14": 0.16, "e15": -0.06, "e22": -0.1, "e31": 0.11, "e33": 0.22}, "d_pC_per_N": {"d11": 1.7, "d14": 6.5, "d15": -1.4, "d22": -2.4, "d31": 0.1, "d33": 2.5}, "elastic_constants_GPa": {"C11": 92.0, "C12": 47.0, "C13": 41.3, "C33": 87.0, "C44": 28.7, "C14": -4.8, "C15": 1.7}}, "structure": {"cell": {"a": 5.349, "c": 14.078}, "sites": [["Zn", "3a", 0, 0, 0], ["Zn", "3a", 0, 0, 0.2011], ["Mn", "3a", 0, 0, 0.5043], ["F", "9b", 0.0091, 0.3403, 0.5936], ["F", "9b", 0.0344, 0.6314, 0.7667]], "relaxed_in": "r²SCAN+U (U = 1.7 eV on Mn)", "starting_structure": "a calculated one from the Alexandria database"}, "ground_state": {"method": "r²SCAN+U", "program": "dft", "energy_above_hull_meV_per_atom": 69, "magnetic_order": "ferromagnetic", "kind_of_order_is_decided_in_this_method": false}, "notes_on_the_results": {"notes": ["The longitudinal e is largest in size along c, at +0.22 C/m². Of that, −0.03 comes from the electrons with the atoms held, and +0.25 from the atoms' shifts, to which the vibration at 179 cm⁻¹ (73% F and 26% Zn, by kinetic energy) gives +0.41.", "A plate's most nearly longitudinal thickness vibration has a coupling k² of up to 1.0%, with the plate's normal along c. Along it, the static permittivity with the cell held is 6.7, and the stiffness against stretching is 87 GPa. A shear thickness vibration's k² is up to 2.0%, with the normal along (x, y, z) = (−0.28, 0.80, 0.54). Its motion is along (x, y, z) = (0.92, 0.36, −0.14), with an e of 0.15 C/m² in size and a stiffness at zero field of 20.5 GPa. The static permittivity along that normal is 6.3.", "In a film that its substrate holds in the plane, the transverse coefficient e₃₁,f, which is the charge on its faces for a stretch in the plane, is up to 0.31 C/m² in size, with the film's normal along (x, y, z) = (0.19, 0.92, 0.35). With that normal, e₃₁,f is +0.31 C/m² for a stretch along (x, y, z) = (0.79, 0.07, −0.61), against 0.00 for one across that. Of the +0.31, −0.05 comes from the electrons with the atoms held, and +0.36 from the atoms' shifts, to which the vibration at 194 cm⁻¹ (72% F, 17% Mn and 11% Zn, by kinetic energy) gives +0.22. The harvesting figure e₃₁,f²/ε is up to 1.8 GPa, with the normal along (x, y, z) = (0.19, 0.92, 0.34), where the film's relative permittivity is 6.2.", "In size, the largest longitudinal d is 3.0 pC/N, along (x, y, z) = (0.20, 0.97, 0.13). The largest voltage coefficient g of a plate with electrodes on its faces, which is d over the free crystal's permittivity, both along its normal, is 54.0 mV m/N, along (x, y, z) = (0.20, 0.97, 0.13). The largest shear coefficient of any cut is 7.8 pC/N in size, with the field along (x, y, z) = (0.73, 0.57, 0.38), and the shear in the plane normal to the field. The hydrostatic coefficient, which is the polarisation that an equal pressure on all sides gives, is 2.6 pC/N in size. For a field along the polar axis, in whichever sense gives the larger result, the least of the three principal strain coefficients is 0.1 pC/N. That is no further from zero than its error of 0.8 pC/N, so its sign isn't settled.", "For comparison, the crystal was relaxed again and calculated wholly in PBEsol, with a U of 3.9 eV on Mn. Its volume there is 0.9% larger. Its gap on the k-mesh is then 2.65 eV. That gives a largest longitudinal e of 0.21 C/m² and d of 2.9 pC/N. That relaxation, and any run in PBEsol with phonons or Berry phases, count in this record's times, but not in its values.", "The remaining notes are on the crystal's structure and ground state.", "The magnetic order is undecided, since the lowest states are too close to rank with confidence.", "The gap depends on the order: in r²SCAN+U and on the same k-points, another state, with opposed spins and no net moment, has a gap that is 0.17 eV wider."]}, "run_times": {"this_property": ["r²SCAN+U finite-difference Γ-point phonons with their ground state (9 atoms, 5×5×5 k-mesh, spin-polarised): 1.7 min on 16 vCPUs (Intel Xeon).", "r²SCAN+U single point with Berry-phase polarisation, 6 runs (9 atoms, spin-polarised): from 20 s (6×6×6 k-mesh) to 45 s (5×5×5 k-mesh) on 4 vCPUs (Intel Xeon), summing to 3.3 min.", "r²SCAN+U single point with Berry-phase polarisation, 18 runs (9 atoms, 6×6×6 k-mesh, spin-polarised): 10 to 45 s each on 16 vCPUs, summing to 6.5 min.", "HSE06 single point (9 atoms, 50 k-points, spin-polarised): 39 s on 16 vCPUs (Intel Xeon).", "HSE06 DFPT permittivity and Born charges with their ground state (9 atoms, 50 k-points, further k-points of its own for the field's response, spin-polarised): 2.9 min on 16 vCPUs (Intel Xeon).", "PBEsol+U single point, 2 runs (9 atoms, spin-polarised): 9 s (98 k-points) and 27 s (7×7×7 k-mesh) on 4 vCPUs (Intel Xeon).", "PBEsol+U relaxation (9 atoms, 98 k-points, spin-polarised, 5 steps): 36 s on 4 vCPUs (Intel Xeon).", "PBEsol+U single point with band energies, 3 runs (9 atoms, 7×7×7 k-mesh, spin-polarised): from 25 s (bands at 18 k-points) to 56 s (bands at 15 k-points) on 4 vCPUs (Intel Xeon), summing to 2.2 min.", "PBEsol+U DFPT Γ-point phonons, permittivity and Born charges with their ground state (9 atoms, 5×5×5 k-mesh, further k-points of its own for the field's response, spin-polarised): 38 s on 16 vCPUs (Intel Xeon).", "PBEsol+U single point with Berry-phase polarisation, 5 runs (9 atoms, 5×5×5 k-mesh, spin-polarised): 17 to 44 s each on 4 vCPUs (Intel Xeon), summing to 2.0 min.", "Together these used 3.9 vCPU-hours."]}}